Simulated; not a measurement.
{"formula": "Cs2WS4", "space_group": "Pnma", "property": "relaxed structure and formation energy", "method": {"name": "r²SCAN+rVV10", "program": "dft", "known_error": "On compounds with a large volume per atom in our tests, it missed measured formation enthalpies by 0.06 eV per atom and volumes by 1.7% on average. Its competing phases and elements may have used one too. Put on one zero, their energies agreed within 0.13 meV per atom in nine of ten, but about one magnetic run in fifty ended in another state."}, "notes": ["A learned potential took the relaxation's first steps, and DFT finished it. No distortion of lower symmetry was looked for, except any that an order of spins or orbitals brings, so the crystal may be unstable against one.", "The values with spin–orbit coupling rest on a further run, with no atom moved. All the others leave it out.", "The hull is built from a list of measured and predicted phases of these elements, in the same method. Most of those were relaxed by a learned potential and then loosely by DFT, which in a few left the potential's cell as it was.", "In our tests the cohesive energies of 22 transition metals missed by 0.4 eV per atom on average, and a compound carries its elements' errors in proportion.", "A label such as Cs1 counts that element's sites, in the structure's order.", "The formation energy is relative to bcc Cs, bcc W and orthorhombic S₈.", "Our list of phases has no other structure of this formula, so none was compared.", "The gap in r²SCAN+rVV10 is typically 20 to 30% too narrow, by our tests."], "structure": {"cell": {"a": 10.023, "b": 7.22, "c": 12.746}, "sites": [["Cs", "4c", 0.0371, 0.25, 0.1687], ["Cs", "4c", 0.3409, 0.25, 0.8964], ["W", "4c", 0.2512, 0.25, 0.5784], ["S", "4c", 0.2085, 0.25, 0.4098], ["S", "4c", 0.4677, 0.25, 0.6066], ["S", "8d", 0.1618, 0.0034, 0.6492]], "relaxed_in": "r²SCAN+rVV10", "before_relaxation": {"source": "a measured one from the Crystallography Open Database", "space_group": "Pnma", "cell": {"a": 10.058, "b": 7.236, "c": 12.774}, "sites": [["Cs", "4c", 0.0358, 0.25, 0.1691], ["Cs", "4c", 0.3417, 0.25, 0.8966], ["W", "4c", 0.2519, 0.25, 0.5784], ["S", "4c", 0.2079, 0.25, 0.4102], ["S", "4c", 0.4686, 0.25, 0.606], ["S", "8d", 0.1631, 0.0037, 0.6496]]}}, "values": {"formation_energy_eV_per_atom": -1.22, "energy_above_hull_meV_per_atom": 0, "cohesive_energy_eV_per_atom": 4.4, "band_gap_eV": 2.4, "gap_is_direct": true, "least_direct_gap_eV": 2.4, "density_g_per_cm3": 4.16, "volume_Å3_per_atom": 32.94, "magnetic_order": "none", "formation_energy_with_spin_orbit_eV_per_atom": -1.212, "band_gap_with_spin_orbit_eV": 2.39, "least_direct_gap_with_spin_orbit_eV": 2.39, "dimensions_of_bonding": 3, "is_polar": false, "nearest_neighbours_Å": {"W–S": 2.19, "Cs–S": 3.44}, "neighbours": {"Cs1": "9 S at 3.44 to 3.70 Å", "Cs2": "10 S at 3.65 to 4.04 Å [1 more S at 4.44 Å]", "W": "4 S (3 at 2.19 and 1 at 2.20 Å) [WS₄ tetrahedron]", "S1": "1 W at 2.19 Å and 4 Cs (1 at 3.44, 1 at 3.52 and 2 at 3.65 Å)", "S2": "1 W at 2.20 Å and 5 Cs at 3.58 to 3.91 Å", "S3": "1 W at 2.19 Å and 5 Cs at 3.54 to 4.04 Å"}, "lowest_mixture_of_other_formulas": [{"formula": "Cs3WS4", "space_group": "Pnma", "share_of_atoms": 0.457, "formation_energy_eV_per_atom": -1.222, "structure_is_by_analogy": true}, {"formula": "Cs2S3", "space_group": "Cmc2_1", "share_of_atoms": 0.286, "formation_energy_eV_per_atom": -1.021, "structure_is_from": "the Materials Project"}, {"formula": "WS2", "space_group": "P6_3/mmc", "share_of_atoms": 0.257, "formation_energy_eV_per_atom": -0.916, "structure_is_from": "the Materials Project"}], "energy_above_that_mixture_meV_per_atom": -134}, "measured": ["Measured at 170 K: a = 10.058 Å, b = 7.236 Å and c = 12.774 Å (Srinivasan et al., Acta Crystallographica E, 2007; COD 2214427). The relaxed volume is 0.8% smaller. In the measured cell, the relaxed fractional coordinates put every atom within 0.02 Å of its measured place.", "Measured: volume 33.20 Å³/atom (170 K, diffraction)."], "notes_on_the_results": {"notes": ["The relaxed crystal is itself among the listed phases, one from the Materials Project, and the Materials Project or the COD lists a sample in its space group.", "No moments survive from a start with parallel spins.", "The band gap is direct, at Γ."]}, "run_times": {"relaxation_and_ground_state": ["r²SCAN+rVV10 single point, 2 runs (28 atoms): 14 s (12 k-points, spin-polarised) and 17 s (54 k-points) on 16 vCPUs (AMD EPYC).", "r²SCAN+rVV10 single point (28 atoms, 8 k-points): 22 s on 4 vCPUs (AMD EPYC).", "r²SCAN+rVV10 relaxation (28 atoms, 12 k-points, 5 steps): 16 s on 16 vCPUs (AMD EPYC).", "r²SCAN+rVV10 single point with band energies, 3 runs (28 atoms, 12 k-points): from 12 s (bands at 9 k-points) to 30 s (bands at 45 k-points) on 16 vCPUs (AMD EPYC), summing to 56 s.", "r²SCAN+rVV10+SOC single point with band energies (28 atoms, 8 k-points, bands at 11 k-points): 27 s on 16 vCPUs (AMD EPYC).", "Together these used 36 vCPU-minutes."]}}